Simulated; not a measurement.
{"material": "amorphous Hf₀.₉Nb₀.₁O₂.₀₅ on 4H-SiC", "family": "amorphous insulators on GaN and silicon carbide", "design": {"channel": "4H-SiC", "host": "Hf", "guest": "Nb", "share": 0.1, "nitrogen": 0}, "what": "one cell of amorphous Hf₀.₉Nb₀.₁O₂.₀₅", "formula": "Hf32Nb4O74", "method": "Quenched from the melt with the learned potential PET-MAD, which also gave the vibrations, and relaxed with its cell in r²SCAN (our DFT code). The gap with vibrations is from one snapshot, so its difference from the gap at rest is noisy. A gap is at Γ. It passes over one filled level for every 20 anions, and up to as many empty ones that are spread over fewer than ten atoms. The optical permittivity is from r²SCAN in VASP.", "check_against_measurements": {"summary": "Barriers for holes were compared with 18 photoemission values from three groups, mostly of simple oxides on GaN. A change of insulator within one group's values was 0.63 eV off, against 1.03 eV for predicting no change, but among the metal oxides alone it was hardly better than predicting no change. Barriers for electrons failed the same check (1.6 eV off, no better than no change), and oxynitrides, the interface's own dipole and the other properties are unchecked.", "properties": {"barrier for holes": {"bar": "missed, with an error in a change of 0.63 eV, where 0.5 was allowed and predicting no change gives 1.03", "least_change_taken_as_resolved": "0.65 eV"}}, "failed": {"barrier for electrons": "an error in a change of 1.63 eV, against a bar of 0.50 and 1.60 for predicting no change"}}, "known_limit": "Against 12 measured cases on GaN and SiC, ten of this method's conduction edges were within about 0.8 eV, as often high as low. MgO's was about 3 eV too low, and that of an oxide of Al and Ti 1.5 eV too high. So a change in the barrier for electrons between insulators was no better than predicting none.", "caveats": ["By our own rule, a cell is partly crystallised if its cations' strongest Bragg peak is over half a perfect crystal's. Glassy ones have 0.15 to 0.4 of it, and some lie between.", "The hybrid's gaps of these glasses can miss those of real films by about 2 eV either way. Silica's is 9.9 eV against a measured 8.9 (Afanas'ev and Stesmans, 2000), and MgO's barriers on GaN are 2.3 eV for holes and 0.1 for electrons, against a measured 1.2 and 2.8 (Supardan and colleagues, 2019)."], "quench_ps": 13.8, "partly_crystallised": false, "density_g_cm3": 8.098, "optical_permittivity_zz": 3.995, "gap_ev": {"r2scan": 4.395, "hse06": 5.502, "dielectric_dependent_pbe0": 6.279, "dielectric_dependent_pbe0_with_vibrations": 6.037}, "cations": {"Hf": {"anions_around": 6.25, "median_bond_angstrom": 2.105}, "Nb": {"anions_around": 5.0, "median_bond_angstrom": 1.933}}, "largest_force_left_ev_angstrom": 0.026, "structure_from_learned_potential": {"lattice_angstrom": [[11.427, 0.0, 0.0], [0.0, 11.427, 0.0], [0.0, 0.0, 11.427]], "sites_fractional": [["Hf", 0.3109, 0.9908, 0.4323], ["O", 0.5631, 0.7667, 0.1637], ["O", 0.289, 0.7217, 0.6538], ["Nb", 0.6077, 0.881, 0.7425], ["O", 0.4857, 0.2068, 0.1868], ["Nb", 0.5925, 0.3662, 0.8565], ["O", 0.645, 0.2975, 0.0166], ["O", 0.5237, 0.447, 0.3129], ["O", 0.3847, 0.6479, 0.921], ["O", 0.8078, 0.733, 0.5127], ["O", 0.771, 0.0961, 0.4806], ["O", 0.5227, 0.0194, 0.7862], ["O", 0.4345, 0.3293, 0.906], ["Hf", 0.8223, 0.3523, 0.0471], ["O", 0.3231, 0.9158, 0.0955], ["Hf", 0.7161, 0.448, 0.3559], ["O", 0.8682, 0.4501, 0.6555], ["Nb", 0.2117, 0.6068, 0.5578], ["O", 0.023, 0.4668, 0.8134], ["O", 0.4381, 0.1131, 0.4358], ["Hf", 0.2852, 0.1898, 0.8417], ["O", 0.6843, 0.4483, 0.5248], ["O", 0.392, 0.1188, 0.9672], ["O", 0.3753, 0.2218, 0.685], ["O", 0.6185, 0.5794, 0.0566], ["Hf", 0.5017, 0.2671, 0.3593], ["O", 0.9007, 0.8758, 0.3604], ["Hf", 0.6525, 0.1351, 0.1015], ["O", 0.9409, 0.4939, 0.0123], ["Hf", 0.5025, 0.1055, 0.6117], ["O", 0.097, 0.4064, 0.353], ["O", 0.7725, 0.8753, 0.71], ["O", 0.6831, 0.0561, 0.2598], ["Hf", 0.8759, 0.5494, 0.8495], ["Hf", 0.7518, 0.2987, 0.5823], ["O", 0.9835, 0.1176, 0.3231], ["Hf", 0.0394, 0.0802, 0.6555], ["Hf", 0.0834, 0.3722, 0.959], ["O", 0.5499, 0.5054, 0.7822], ["O", 0.3507, 0.6845, 0.2006], ["O", 0.4067, 0.9002, 0.3117], ["O", 0.1611, 0.9884, 0.5423], ["Hf", 0.9254, 0.842, 0.8036], ["O", 0.6781, 0.8485, 0.3777], ["O", 0.3375, 0.8738, 0.8458], ["Hf", 0.5198, 0.5898, 0.1983], ["Hf", 0.9064, 0.6033, 0.5616], ["O", 0.2638, 0.2847, 0.2178], ["O", 0.6705, 0.6139, 0.2973], ["O", 0.3289, 0.4996, 0.6574], ["Hf", 0.8109, 0.1697, 0.3302], ["Hf", 0.9907, 0.4867, 0.2376], ["O", 0.7451, 0.059, 0.9741], ["Hf", 0.9153, 0.0844, 0.9655], ["O", 0.2076, 0.8445, 0.3765], ["O", 0.8226, 0.1942, 0.1379], ["Hf", 0.271, 0.6005, 0.0468], ["O", 0.3848, 0.4689, 0.129], ["O", 0.0848, 0.8967, 0.2136], ["O", 0.2188, 0.2528, 0.0014], ["O", 0.9169, 0.6741, 0.7255], ["Hf", 0.2462, 0.8969, 0.7055], ["Hf", 0.3781, 0.2906, 0.0776], ["O", 0.8776, 0.5513, 0.3896], ["O", 0.1531, 0.2988, 0.795], ["O", 0.5874, 0.2369, 0.5235], ["O", 0.6415, 0.2664, 0.7412], ["O", 0.8004, 0.7965, 0.1497], ["Hf", 0.2741, 0.3356, 0.5921], ["Hf", 0.6843, 0.738, 0.03], ["O", 0.6144, 0.9659, 0.589], ["O", 0.6673, 0.2805, 0.3009], ["O", 0.9308, 0.2609, 0.9292], ["O", 0.826, 0.7065, 0.9228], ["O", 0.0244, 0.3313, 0.1372], ["Hf", 0.4396, 0.9532, 0.9615], ["O", 0.1278, 0.4571, 0.5845], ["Hf", 0.5715, 0.9135, 0.2575], ["Hf", 0.8113, 0.7218, 0.3245], ["O", 0.1998, 0.0725, 0.323], ["Hf", 0.9886, 0.7989, 0.1145], ["O", 0.0814, 0.8515, 0.7368], ["Hf", 0.0527, 0.9595, 0.3901], ["O", 0.159, 0.5284, 0.1784], ["O", 0.0512, 0.092, 0.0766], ["O", 0.8407, 0.3151, 0.4287], ["O", 0.2814, 0.5819, 0.4184], ["Hf", 0.78, 0.9222, 0.5125], ["O", 0.1927, 0.062, 0.7689], ["O", 0.3453, 0.3416, 0.4375], ["Hf", 0.1068, 0.1827, 0.2063], ["O", 0.5315, 0.7472, 0.6963], ["O", 0.9114, 0.217, 0.654], ["O", 0.9518, 0.8937, 0.9714], ["O", 0.9603, 0.6633, 0.2231], ["O", 0.5941, 0.8386, 0.9108], ["O", 0.2066, 0.4882, 0.9433], ["O", 0.1593, 0.74, 0.0792], ["Hf", 0.2542, 0.4429, 0.2994], ["O", 0.7504, 0.4367, 0.8911], ["O", 0.9426, 0.0308, 0.7978], ["Hf", 0.0207, 0.3515, 0.6796], ["O", 0.5548, 0.986, 0.0934], ["O", 0.0652, 0.6702, 0.5264], ["O", 0.8202, 0.434, 0.2024], ["Nb", 0.2568, 0.8264, 0.2096], ["O", 0.1314, 0.2291, 0.5863], ["O", 0.9491, 0.9726, 0.551], ["Hf", 0.4213, 0.6215, 0.759], ["O", 0.3765, 0.9726, 0.6008]]}, "structure_after_r2scan": {"lattice_angstrom": [[11.633, 0.203, 0.329], [0.203, 11.575, 0.159], [0.329, 0.159, 11.081]], "sites_fractional": [["Hf", 0.3155, 0.9877, 0.421], ["O", 0.5546, 0.7629, 0.1633], ["O", 0.2887, 0.7201, 0.651], ["Nb", 0.6057, 0.8727, 0.7403], ["O", 0.4803, 0.2294, 0.1828], ["Nb", 0.6163, 0.3948, 0.8702], ["O", 0.6687, 0.3167, 0.026], ["O", 0.5309, 0.4463, 0.3301], ["O", 0.3502, 0.6479, 0.9041], ["O", 0.83, 0.7408, 0.5069], ["O", 0.7729, 0.0979, 0.4883], ["O", 0.5245, 0.0135, 0.7846], ["O", 0.4696, 0.3601, 0.9308], ["Hf", 0.8367, 0.356, 0.0465], ["O", 0.3338, 0.9232, 0.0906], ["Hf", 0.7109, 0.4422, 0.3609], ["O", 0.8936, 0.4696, 0.6726], ["Nb", 0.2216, 0.6005, 0.5607], ["O", 0.0566, 0.4756, 0.8186], ["O", 0.4192, 0.1225, 0.4367], ["Hf", 0.2588, 0.1391, 0.8505], ["O", 0.6861, 0.4276, 0.5373], ["O", 0.4026, 0.1409, 0.96], ["O", 0.3623, 0.1947, 0.701], ["O", 0.6051, 0.5729, 0.0605], ["Hf", 0.4973, 0.2714, 0.3605], ["O", 0.923, 0.8588, 0.3124], ["Hf", 0.6504, 0.1548, 0.1095], ["O", 0.9614, 0.4904, 0.0192], ["Hf", 0.4848, 0.0905, 0.6067], ["O", 0.0748, 0.4176, 0.368], ["O", 0.7689, 0.8669, 0.706], ["O", 0.693, 0.0547, 0.2581], ["Hf", 0.9032, 0.5576, 0.8498], ["Hf", 0.7412, 0.271, 0.5816], ["O", 0.9847, 0.1063, 0.3139], ["Hf", 0.023, 0.0838, 0.6309], ["Hf", 0.0969, 0.3667, 0.9615], ["O", 0.5675, 0.5318, 0.788], ["O", 0.3488, 0.6868, 0.1812], ["O", 0.4417, 0.9075, 0.3296], ["O", 0.1569, 0.973, 0.537], ["Hf", 0.9209, 0.8418, 0.8101], ["O", 0.6906, 0.8506, 0.3847], ["O", 0.3116, 0.9586, 0.8502], ["Hf", 0.5094, 0.5887, 0.2115], ["Hf", 0.9266, 0.6064, 0.5571], ["O", 0.2454, 0.286, 0.2183], ["O", 0.6638, 0.6135, 0.3056], ["O", 0.3368, 0.492, 0.6603], ["Hf", 0.8156, 0.1659, 0.3224], ["Hf", 0.9819, 0.4863, 0.235], ["O", 0.736, 0.0852, 0.9654], ["Hf", 0.9051, 0.091, 0.951], ["O", 0.2177, 0.8413, 0.3557], ["O", 0.8297, 0.1933, 0.1281], ["Hf", 0.2686, 0.5879, 0.0585], ["O", 0.3777, 0.4719, 0.1592], ["O", 0.0967, 0.9144, 0.1872], ["O", 0.2077, 0.218, 0.012], ["O", 0.9228, 0.6843, 0.7197], ["Hf", 0.2302, 0.8987, 0.7076], ["Hf", 0.3621, 0.2991, 0.0665], ["O", 0.869, 0.5494, 0.3932], ["O", 0.1712, 0.2921, 0.7954], ["O", 0.5757, 0.2232, 0.5326], ["O", 0.6645, 0.2897, 0.7559], ["O", 0.7708, 0.8036, 0.1551], ["Hf", 0.2719, 0.3273, 0.6156], ["Hf", 0.6791, 0.7256, 0.0313], ["O", 0.6111, 0.9607, 0.5841], ["O", 0.6649, 0.2725, 0.2971], ["O", 0.9476, 0.2709, 0.9019], ["O", 0.8352, 0.7088, 0.9309], ["O", 0.0216, 0.3218, 0.1409], ["Hf", 0.4538, 0.9774, 0.9638], ["O", 0.1384, 0.4545, 0.5961], ["Hf", 0.5937, 0.9073, 0.2488], ["Hf", 0.8018, 0.713, 0.326], ["O", 0.2006, 0.0654, 0.3105], ["Hf", 0.9707, 0.8169, 0.1322], ["O", 0.0855, 0.8293, 0.7714], ["Hf", 0.0599, 0.9497, 0.3733], ["O", 0.1483, 0.5279, 0.1839], ["O", 0.0389, 0.0918, 0.0532], ["O", 0.8352, 0.3069, 0.417], ["O", 0.2897, 0.5754, 0.4129], ["Hf", 0.7777, 0.9203, 0.5162], ["O", 0.147, 0.0576, 0.7517], ["O", 0.3365, 0.341, 0.4455], ["Hf", 0.1113, 0.1681, 0.184], ["O", 0.5197, 0.7538, 0.6974], ["O", 0.9065, 0.2246, 0.6496], ["O", 0.9281, 0.9058, 0.9806], ["O", 0.9397, 0.659, 0.2018], ["O", 0.5933, 0.837, 0.9163], ["O", 0.248, 0.4341, 0.9836], ["O", 0.1525, 0.7363, 0.0801], ["Hf", 0.2345, 0.4306, 0.3132], ["O", 0.7718, 0.4618, 0.9007], ["O", 0.926, 0.0222, 0.7782], ["Hf", 0.0198, 0.3458, 0.6964], ["O", 0.5539, 0.0072, 0.0982], ["O", 0.0809, 0.6684, 0.5181], ["O", 0.8163, 0.4364, 0.2013], ["Nb", 0.247, 0.8246, 0.1843], ["O", 0.1248, 0.2333, 0.5867], ["O", 0.9475, 0.9616, 0.5299], ["Hf", 0.4218, 0.6143, 0.7498], ["O", 0.3681, 0.9611, 0.5956]]}, "run_times": ["r²SCAN and HSE06 on the channel's crystal in our DFT code (8 atoms): 8 s on 16 vCPUs (Intel Xeon).", "melt, quench and vibrations of the glass with PET-MAD, 6 runs (110 atoms): 1,547 to 1,748 s each on 4 vCPUs (AMD EPYC).", "r²SCAN relaxation of the glass in our DFT code, 6 runs (110 atoms): 543 to 1,457 s each on 16 vCPUs (Intel Xeon).", "levels of the glass in our DFT code, once with HSE06 and twice with dielectric-dependent PBE0, 6 runs (110 atoms): 823 to 1,585 s each on 16 vCPUs (Intel Xeon).", "melt and quench of the insulator on the channel with PET-MAD, 10 runs (290 atoms): 942 to 1,781 s each on 16 vCPUs (AMD EPYC, Intel Xeon).", "r²SCAN relaxation of the stack in our DFT code, 10 runs (386 atoms): 286 to 1,109 s each on 16 vCPUs (Intel Xeon)."]}